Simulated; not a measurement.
{"pair": "Fe–Ni", "atomic_numbers": [26, 28], "series": ["Short-range repulsion between Fe and another atom", "Short-range repulsion between Ni and another atom"], "about": "The energy of two neutral atoms as they're pushed together, over that of the separate atoms in the same method. It sets how an ion scatters and slows in plasma etching, sputtering and implantation. Each value is that of the lowest electronic state found with the nuclei at rest. A real collision can be too fast to stay in that state, and can eject electrons, and in a solid the neighbours change the last few eV.", "method": "All-electron calculations in PySCF, spin-unrestricted, with scalar relativity (spin-free X2C), Gaussian nuclei, density fitting and no spin–orbit coupling. The basis is Dyall's uncontracted all-electron triple-zeta one, to which we added even-tempered diffuse functions, and d and f functions in its gaps. It has no counterpoise correction. Of the functionals, r²SCAN is the main one, and only ωB97M-V has a term for dispersion.", "search": "At each distance r²SCAN searched the spins and the numbers of filled σ, π, δ and φ orbitals, in the like double-zeta basis, with real orbitals and the symmetry C2v. It moved one electron at a time, tried the neighbouring distances' configurations and orbitals, and tried opposite spins on the two atoms. The other methods ranked up to twelve of its configurations within 2 eV of its lowest, in that basis. Its own lowest few and each of theirs were then run in the triple-zeta basis, where each method gives its lowest. They all start from r²SCAN's orbitals, so they can miss a state that it puts higher or lacks, as where Hartree–Fock would part the two spins further, or slide into another of the same symmetry. No solution's stability was tested, so one may be a saddle point, and too high. For each free atom, up to eight within 2 eV were run in every method. A d-block atom was also run from every high-spin filling of its s and d orbitals, and of their hybrids. Under about 100 eV, Hartree–Fock then made a like search of its own for the pair, and gives the lower of its two results. MP2 and CCSD(T) weren't run on that search's states.", "correlated_methods": "CCSD(T) is unrestricted MP2 in the triple-zeta basis, plus the difference between CCSD(T) and MP2 in the double-zeta one, without its highest empty orbitals. For the pair it's the lowest over the configurations that are lowest in r²SCAN, ωB97M-V or MP2. A run with an amplitude over 0.6 has broken down, and isn't counted, for the pair or for an atom. CCSD(T) also needs the same Hartree–Fock determinant in both bases. So under 100 eV it isn't given where a jump in the difference between their MP2 correlation energies suggests otherwise, as at about 0.2% of points. MP2 and CCSD(T) correlate the outer 34 of the 54 electrons, and are given only at distances where a gap still lies between those and the rest. In MP2 tests of four heavy pairs that freeze shallow shells, that raised the repulsion by up to 4% at 20 to 110 eV, and by up to 16% at a few eV.", "formulas": "ZBL, Kr–C and Molière aren't calculations of this pair. They're the general screened Coulomb formulas that simulators of sputtering and implantation use, with the last two on Firsov's screening length, as in SDTrimSP's manual (Mutzke et al., report IPP 2019-02).", "numerical_checks": "A sample of 89 pairs was searched again, about twice as widely. Atoms with open d shells are the hardest to search, and there is one such atom in 39 of those pairs, and two in 14. Of the sample's 1845 distances, the second search was over 0.05 eV lower at 5 (at worst by 0.08 eV, for Mg–La at 2.2 Å, or 4% of its energy of 2.11 eV), and the first at 4 (at worst by 0.12 eV, for Br–Zr at 2 Å, or 7.1% of its energy of -1.67 eV). At 24 test geometries of 12 pairs, a much finer grid, exact integrals on the same density, and dropping fewer nearly dependent functions each moved r²SCAN's repulsion by at most 0.004 eV, and at most 0.7%.", "lab_check": "This sort of pair hasn't been checked against measurements, which we have only for pairs of noble gases. Pairs of noble gases missed our check against 26 curves of 14 pairs, which were fitted to the scattering of fast beams between 1954 and 1974, and mostly come from one review (Leonas, Sov. Phys. Usp. 15, 266 (1973)). At the middles of those curves, from 0.4 to 78 eV, r²SCAN's closest approach is off by a mean 5.4% (the mark was 5%, the signed mean is +3.7% and the worst 13%), CCSD(T)'s by 5.4% and the ZBL formula's by 9.7%. In its changes between pairs, of a mean 0.61 Å, r²SCAN is off by 21% (the mark was a third), with the right sign in 219 of the 222 over 0.1 Å.", "doubts": ["Some of these results are doubtful; see the notes after them."], "free_atoms_in_r²SCAN": {"Fe": {"spin": 4, "highest_filled_level_eV": -4.53}, "Ni": {"spin": 2, "highest_filled_level_eV": -5.01}}, "energies_eV": [{"distance_Å": 0.25, "r²SCAN": 7816.2, "LDA": 7798.6, "PBE0": 7811.7, "ωB97M-V": 7816.3, "Hartree–Fock": 7818.8, "MP2": 7819.0, "CCSD(T)": 7817.6, "ZBL": 7946.5, "Kr–C": 7998.1, "Molière": 7941.2}, {"distance_Å": 0.3, "r²SCAN": 5047.0, "LDA": 5032.0, "PBE0": 5044.0, "ωB97M-V": 5047.8, "Hartree–Fock": 5052.0, "MP2": 5050.6, "CCSD(T)": 5049.3, "ZBL": 5181.1, "Kr–C": 5267.8, "Molière": 5394.8}, {"distance_Å": 0.35, "r²SCAN": 3439.3, "LDA": 3426.7, "PBE0": 3437.0, "ωB97M-V": 3440.5, "Hartree–Fock": 3444.1, "MP2": 3442.9, "CCSD(T)": 3442.2, "ZBL": 3523.9, "Kr–C": 3611.5, "Molière": 3836.5}, {"distance_Å": 0.4, "r²SCAN": 2423.2, "LDA": 2413.1, "PBE0": 2421.7, "ωB97M-V": 2424.4, "Hartree–Fock": 2429.8, "MP2": 2425.6, "CCSD(T)": 2425.4, "ZBL": 2477.3, "Kr–C": 2552.5, "Molière": 2818.7}, {"distance_Å": 0.45, "r²SCAN": 1661.4, "LDA": 1653.7, "PBE0": 1659.7, "ωB97M-V": 1662.2, "Hartree–Fock": 1663.4, "MP2": 1662.7, "CCSD(T)": 1662.0, "ZBL": 1788.5, "Kr–C": 1848.4, "Molière": 2120.5}, {"distance_Å": 0.5, "r²SCAN": 1155.9, "LDA": 1150.0, "PBE0": 1155.0, "ωB97M-V": 1157.3, "Hartree–Fock": 1157.8, "MP2": 1157.1, "CCSD(T)": 1156.8, "ZBL": 1319.7, "Kr–C": 1365.7, "Molière": 1623.6}, {"distance_Å": 0.6, "r²SCAN": 592.6, "LDA": 588.6, "PBE0": 592.2, "ωB97M-V": 594.1, "Hartree–Fock": 594.4, "MP2": 593.2, "CCSD(T)": 593.2, "ZBL": 756.5, "Kr–C": 782.8, "Molière": 987.9}, {"distance_Å": 0.7, "r²SCAN": 326.0, "LDA": 322.8, "PBE0": 325.9, "ωB97M-V": 327.4, "Hartree–Fock": 329.5, "MP2": 326.1, "CCSD(T)": 326.6, "ZBL": 456.9, "Kr–C": 472.2, "Molière": 621.8}, {"distance_Å": 0.8, "r²SCAN": 188.6, "LDA": 185.7, "PBE0": 188.8, "ωB97M-V": 190.0, "Hartree–Fock": 194.0, "MP2": 188.2, "CCSD(T)": 189.5, "ZBL": 286.8, "Kr–C": 296.0, "Molière": 400.5}, {"distance_Å": 0.9, "r²SCAN": 111.2, "LDA": 108.3, "PBE0": 111.8, "ωB97M-V": 112.8, "Hartree–Fock": 118.9, "MP2": 109.6, "CCSD(T)": 112.3, "ZBL": 185.5, "Kr–C": 191.2, "Molière": 262.2}, {"distance_Å": 1.0, "r²SCAN": 65.87, "LDA": 62.8, "PBE0": 66.83, "ωB97M-V": 67.61, "Hartree–Fock": 75.36, "MP2": 63.17, "CCSD(T)": 67.22, "ZBL": 122.9, "Kr–C": 126.4, "Molière": 174.0}, {"distance_Å": 1.1, "r²SCAN": 38.81, "LDA": 35.59, "PBE0": 40.04, "ωB97M-V": 40.69, "Hartree–Fock": 49.62, "MP2": 35.68, "CCSD(T)": 40.22, "ZBL": 83.12, "Kr–C": 84.99, "Molière": 116.6}, {"distance_Å": 1.2, "r²SCAN": 22.73, "LDA": 19.47, "PBE0": 23.96, "ωB97M-V": 24.62, "Hartree–Fock": 33.18, "MP2": 19.78, "CCSD(T)": 24.27, "ZBL": 57.24, "Kr–C": 57.96, "Molière": 78.77}, {"distance_Å": 1.3, "r²SCAN": 12.88, "LDA": 10.09, "PBE0": 14.46, "ωB97M-V": 15.12, "Hartree–Fock": 22.87, "MP2": 11.93, "CCSD(T)": 14.68, "ZBL": 40.06, "Kr–C": 39.96, "Molière": 53.6}, {"distance_Å": 1.4, "r²SCAN": 6.773, "LDA": 4.309, "PBE0": 8.199, "ωB97M-V": 8.826, "Hartree–Fock": 15.94, "MP2": 6.791, "ZBL": 28.46, "Kr–C": 27.79, "Molière": 36.69}, {"distance_Å": 1.5, "r²SCAN": 2.997, "LDA": 0.619, "PBE0": 4.254, "ωB97M-V": 4.83, "Hartree–Fock": 11.3, "MP2": 2.554, "CCSD(T)": 4.433, "ZBL": 20.5, "Kr–C": 19.47, "Molière": 25.24}, {"distance_Å": 1.6, "r²SCAN": 0.693, "LDA": -1.581, "PBE0": 1.867, "ωB97M-V": 2.405, "Hartree–Fock": 8.277, "CCSD(T)": 2.081, "ZBL": 14.95, "Kr–C": 13.71, "Molière": 17.45}, {"distance_Å": 1.8, "r²SCAN": -1.425, "LDA": -3.509, "PBE0": -0.342, "ωB97M-V": 0.15, "Hartree–Fock": 4.568, "CCSD(T)": 0.042, "ZBL": 8.223, "Kr–C": 6.902, "Molière": 8.428}, {"distance_Å": 2.0, "r²SCAN": -1.902, "LDA": -3.842, "PBE0": -0.936, "ωB97M-V": -0.424, "Hartree–Fock": 2.779, "CCSD(T)": -0.634, "ZBL": 4.703, "Kr–C": 3.524, "Molière": 4.122}], "closest_approach": {"about": "The turning point of a head-on collision with that energy in the centre-of-mass frame, by interpolating each method's energies.", "values": [{"energy_eV": 1, "distance_Å": {"r²SCAN": 1.583, "LDA": 1.487, "PBE0": 1.654, "ωB97M-V": 1.692, "MP2": 1.561, "CCSD(T)": 1.678, "ZBL": 2.616, "Kr–C": 2.383, "Molière": 2.404}, "formulas'_errors_in_%_of_r²SCAN's_distance": {"ZBL": 65.3, "Kr–C": 50.6, "Molière": 51.9}, "of_the_methods_but_Hartree–Fock": {"spread_in_%_of_r²SCAN's_distance": 13.0, "against_ZBL": "all stop the atoms closer together"}}, {"energy_eV": 3, "distance_Å": {"r²SCAN": 1.5, "LDA": 1.43, "PBE0": 1.546, "ωB97M-V": 1.57, "Hartree–Fock": 1.967, "MP2": 1.485, "CCSD(T)": 1.554, "ZBL": 2.17, "Kr–C": 2.048, "Molière": 2.09}, "formulas'_errors_in_%_of_r²SCAN's_distance": {"ZBL": 44.7, "Kr–C": 36.6, "Molière": 39.3}, "of_the_methods_but_Hartree–Fock": {"spread_in_%_of_r²SCAN's_distance": 9.3, "against_ZBL": "all stop the atoms closer together"}}, {"energy_eV": 10, "distance_Å": {"r²SCAN": 1.341, "LDA": 1.301, "PBE0": 1.366, "ωB97M-V": 1.378, "Hartree–Fock": 1.538, "MP2": 1.334, "CCSD(T)": 1.369, "ZBL": 1.733, "Kr–C": 1.691, "Molière": 1.753}, "formulas'_errors_in_%_of_r²SCAN's_distance": {"ZBL": 29.2, "Kr–C": 26.1, "Molière": 30.7}, "of_the_methods_but_Hartree–Fock": {"spread_in_%_of_r²SCAN's_distance": 5.7, "against_ZBL": "all stop the atoms closer together"}}, {"energy_eV": 30, "distance_Å": {"r²SCAN": 1.149, "LDA": 1.129, "PBE0": 1.156, "ωB97M-V": 1.16, "Hartree–Fock": 1.226, "MP2": 1.129, "CCSD(T)": 1.158, "ZBL": 1.384, "Kr–C": 1.379, "Molière": 1.454}, "formulas'_errors_in_%_of_r²SCAN's_distance": {"ZBL": 20.5, "Kr–C": 20.0, "Molière": 26.6}, "of_the_methods_but_Hartree–Fock": {"spread_in_%_of_r²SCAN's_distance": 2.7, "against_ZBL": "all stop the atoms closer together"}}, {"energy_eV": 100, "distance_Å": {"r²SCAN": 0.92, "LDA": 0.915, "PBE0": 0.922, "ωB97M-V": 0.923, "Hartree–Fock": 0.937, "MP2": 0.917, "CCSD(T)": 0.923, "ZBL": 1.052, "Kr–C": 1.059, "Molière": 1.139}, "formulas'_errors_in_%_of_r²SCAN's_distance": {"ZBL": 14.3, "Kr–C": 15.0, "Molière": 23.7}, "of_the_methods_but_Hartree–Fock": {"spread_in_%_of_r²SCAN's_distance": 0.9, "against_ZBL": "all stop the atoms closer together"}}, {"energy_eV": 300, "distance_Å": {"r²SCAN": 0.715, "LDA": 0.713, "PBE0": 0.715, "ωB97M-V": 0.716, "Hartree–Fock": 0.717, "MP2": 0.715, "CCSD(T)": 0.715, "ZBL": 0.79, "Kr–C": 0.797, "Molière": 0.868}, "formulas'_errors_in_%_of_r²SCAN's_distance": {"ZBL": 10.5, "Kr–C": 11.5, "Molière": 21.4}, "of_the_methods_but_Hartree–Fock": {"spread_in_%_of_r²SCAN's_distance": 0.4, "against_ZBL": "all stop the atoms closer together"}}, {"energy_eV": 1000, "distance_Å": {"r²SCAN": 0.521, "LDA": 0.52, "PBE0": 0.521, "ωB97M-V": 0.521, "Hartree–Fock": 0.521, "MP2": 0.521, "CCSD(T)": 0.521, "ZBL": 0.548, "Kr–C": 0.555, "Molière": 0.597}, "formulas'_errors_in_%_of_r²SCAN's_distance": {"ZBL": 5.3, "Kr–C": 6.5, "Molière": 14.7}, "of_the_methods_but_Hartree–Fock": {"spread_in_%_of_r²SCAN's_distance": 0.2, "against_ZBL": "all stop the atoms closer together"}}, {"energy_eV": 3000, "distance_Å": {"r²SCAN": 0.3694, "LDA": 0.3688, "PBE0": 0.3693, "ωB97M-V": 0.3695, "Hartree–Fock": 0.3697, "MP2": 0.3695, "CCSD(T)": 0.3695, "ZBL": 0.3723, "Kr–C": 0.3762, "Molière": 0.3895}, "formulas'_errors_in_%_of_r²SCAN's_distance": {"ZBL": 0.8, "Kr–C": 1.9, "Molière": 5.5}, "of_the_methods_but_Hartree–Fock": {"spread_in_%_of_r²SCAN's_distance": 0.2, "against_ZBL": "all stop the atoms closer together"}}]}, "momentum_transfer_cross_section": {"about": "The classical scattering integral of 1 − cos θ over the impact area, at that energy in the centre-of-mass frame, by our own quadrature. A calculated curve counts only where it's positive, so the pair's attraction is left out. The nuclear stopping is the energy that the moving atom loses to one at rest, integrated over the impact area, and so is that area times half its loss in a head-on collision. It's for the elements' mean masses, and leaves out electronic stopping.", "values": [{"energy_eV": 100, "area_Å²": {"r²SCAN": 3.08, "LDA": 3.04, "PBE0": 3.09, "ωB97M-V": 3.11, "MP2": 3.02, "CCSD(T)": 3.1, "ZBL": 4.12, "Kr–C": 4.16, "Molière": 4.75}, "formulas'_errors_in_%_of_r²SCAN's_area": {"ZBL": 33.5, "Kr–C": 34.9, "Molière": 54.0}, "nuclear_stopping": {"Fe on Ni": {"energy_in_the_laboratory_eV": 195, "eV_Å²": {"r²SCAN": 301.0, "ZBL": 401.0}}, "Ni on Fe": {"energy_in_the_laboratory_eV": 205, "eV_Å²": {"r²SCAN": 316.0, "ZBL": 422.0}}}}, {"energy_eV": 300, "area_Å²": {"r²SCAN": 1.92, "LDA": 1.92, "PBE0": 1.92, "ωB97M-V": 1.93, "MP2": 1.92, "CCSD(T)": 1.93, "ZBL": 2.39, "Kr–C": 2.44, "Molière": 2.87}, "formulas'_errors_in_%_of_r²SCAN's_area": {"ZBL": 24.4, "Kr–C": 26.7, "Molière": 49.3}, "nuclear_stopping": {"Fe on Ni": {"energy_in_the_laboratory_eV": 585, "eV_Å²": {"r²SCAN": 563.0, "ZBL": 701.0}}, "Ni on Fe": {"energy_in_the_laboratory_eV": 615, "eV_Å²": {"r²SCAN": 592.0, "ZBL": 736.0}}}}, {"energy_eV": 1000, "area_Å²": {"r²SCAN": 1.05, "LDA": 1.04, "PBE0": 1.04, "ωB97M-V": 1.05, "MP2": 1.05, "CCSD(T)": 1.05, "ZBL": 1.21, "Kr–C": 1.23, "Molière": 1.46}, "formulas'_errors_in_%_of_r²SCAN's_area": {"ZBL": 15.4, "Kr–C": 17.9, "Molière": 39.2}, "nuclear_stopping": {"Fe on Ni": {"energy_in_the_laboratory_eV": 1951, "eV_Å²": {"r²SCAN": 1020.0, "ZBL": 1180.0}}, "Ni on Fe": {"energy_in_the_laboratory_eV": 2051, "eV_Å²": {"r²SCAN": 1070.0, "ZBL": 1240.0}}}}, {"energy_eV": 3000, "area_Å²": {"r²SCAN": 0.558, "LDA": 0.557, "PBE0": 0.558, "ωB97M-V": 0.558, "MP2": 0.559, "CCSD(T)": 0.558, "ZBL": 0.584, "Kr–C": 0.598, "Molière": 0.67}, "formulas'_errors_in_%_of_r²SCAN's_area": {"ZBL": 4.6, "Kr–C": 7.1, "Molière": 20.0}, "nuclear_stopping": {"Fe on Ni": {"energy_in_the_laboratory_eV": 5854, "eV_Å²": {"r²SCAN": 1630.0, "ZBL": 1710.0}}, "Ni on Fe": {"energy_in_the_laboratory_eV": 6153, "eV_Å²": {"r²SCAN": 1720.0, "ZBL": 1800.0}}}}]}, "electronic_states": {"about": "In r²SCAN. The screening is the energy as a share of the bare nuclei's repulsion. The spin is the excess of electrons with one spin over those with the other, or 2S. Where S² is well over S(S + 1), the determinant mixes several spin states, and its spin needn't be the true ground state's. Other methods' spins are given where their lowest configuration's differs. A dipole is positive if the second atom's end is. The next configuration's energy is over the lowest's, and is given only where one that was run lies within 1 eV. It has to differ in its numbers of σ, π, δ or φ electrons, or of doubly filled orbitals.", "values": [{"distance_Å": 0.25, "screening": 0.186, "electrons": "23 σ, 24 π, 7 δ", "S²": 2.01, "highest_filled_level_eV": -6.55, "dipole_D": -0.42, "starts_tried": 17}, {"distance_Å": 0.3, "screening": 0.144, "electrons": "24 σ, 24 π, 6 δ", "S²": 2.48, "highest_filled_level_eV": -4.15, "dipole_D": -2.17, "next_configuration_eV": 0.06, "starts_tried": 23}, {"distance_Å": 0.35, "screening": 0.115, "electrons": "23 σ, 24 π, 7 δ", "S²": 2.01, "highest_filled_level_eV": -3.0, "dipole_D": -1.67, "spin_in_other_methods": {"Hartree–Fock": 4}, "next_configuration_eV": 0.56, "starts_tried": 19}, {"distance_Å": 0.4, "screening": 0.0925, "electrons": "24 σ, 24 π, 6 δ", "S²": 2.02, "highest_filled_level_eV": -5.24, "dipole_D": -2.27, "starts_tried": 22}, {"distance_Å": 0.45, "screening": 0.0713, "electrons": "24 σ, 24 π, 6 δ", "S²": 2.01, "highest_filled_level_eV": -5.22, "dipole_D": -1.19, "next_configuration_eV": 0.33, "starts_tried": 26}, {"distance_Å": 0.5, "screening": 0.0551, "electrons": "25 σ, 23 π, 6 δ", "S²": 2.66, "highest_filled_level_eV": -4.94, "dipole_D": -0.77, "spin_in_other_methods": {"Hartree–Fock": 4, "MP2": 4}, "next_configuration_eV": 0.25, "starts_tried": 28}, {"distance_Å": 0.6, "screening": 0.0339, "electrons": "25 σ, 22 π, 7 δ", "spin": 4, "S²": 6.0, "highest_filled_level_eV": -4.76, "dipole_D": -0.35, "next_configuration_eV": 0.26, "starts_tried": 23}, {"distance_Å": 0.7, "screening": 0.0218, "electrons": "24 σ, 22 π, 8 δ", "S²": 2.02, "highest_filled_level_eV": -4.37, "dipole_D": -1.69, "next_configuration_eV": 0.6, "starts_tried": 18}, {"distance_Å": 0.8, "screening": 0.0144, "electrons": "24 σ, 22 π, 8 δ", "S²": 2.02, "highest_filled_level_eV": -4.45, "dipole_D": -1.86, "next_configuration_eV": 0.47, "starts_tried": 20}, {"distance_Å": 0.9, "screening": 0.00955, "electrons": "24 σ, 22 π, 8 δ", "S²": 2.02, "highest_filled_level_eV": -4.43, "dipole_D": -1.94, "next_configuration_eV": 0.23, "starts_tried": 17}, {"distance_Å": 1.0, "screening": 0.00628, "electrons": "24 σ, 22 π, 8 δ", "S²": 2.19, "highest_filled_level_eV": -4.19, "dipole_D": -2.07, "next_configuration_eV": 0.17, "starts_tried": 18}, {"distance_Å": 1.1, "screening": 0.00407, "electrons": "24 σ, 22 π, 8 δ", "S²": 2.21, "highest_filled_level_eV": -3.73, "dipole_D": -2.11, "next_configuration_eV": 0.17, "starts_tried": 18}, {"distance_Å": 1.2, "screening": 0.0026, "electrons": "24 σ, 22 π, 8 δ", "S²": 2.12, "highest_filled_level_eV": -3.46, "dipole_D": -1.78, "spin_in_other_methods": {"Hartree–Fock": 4}, "next_configuration_eV": 0.18, "starts_tried": 38}, {"distance_Å": 1.3, "screening": 0.0016, "electrons": "25 σ, 22 π, 7 δ", "spin": 4, "S²": 6.03, "highest_filled_level_eV": -3.91, "dipole_D": -0.43, "next_configuration_eV": 0.39, "starts_tried": 35}, {"distance_Å": 1.4, "screening": 0.000905, "electrons": "25 σ, 22 π, 7 δ", "spin": 4, "S²": 6.04, "highest_filled_level_eV": -3.76, "dipole_D": -0.56, "spin_in_other_methods": {"Hartree–Fock": 6}, "next_configuration_eV": 0.69, "starts_tried": 32}, {"distance_Å": 1.5, "screening": 0.000429, "electrons": "25 σ, 22 π, 7 δ", "spin": 4, "S²": 6.05, "highest_filled_level_eV": -3.18, "dipole_D": -0.58, "spin_in_other_methods": {"Hartree–Fock": 6}, "next_configuration_eV": 0.36, "starts_tried": 41}, {"distance_Å": 1.6, "screening": 0.000106, "electrons": "25 σ, 22 π, 7 δ", "spin": 4, "S²": 6.05, "highest_filled_level_eV": -2.93, "dipole_D": -0.55, "spin_in_other_methods": {"Hartree–Fock": 6}, "next_configuration_eV": 0.21, "starts_tried": 40}, {"distance_Å": 1.8, "screening": -0.000245, "electrons": "25 σ, 22 π, 7 δ", "spin": 4, "S²": 6.08, "highest_filled_level_eV": -2.9, "dipole_D": -0.53, "spin_in_other_methods": {"Hartree–Fock": 6, "MP2": 6}, "next_configuration_eV": 0.09, "starts_tried": 42}, {"screening": -0.000363, "electrons": "25 σ, 22 π, 7 δ", "spin": 4, "S²": 6.11, "highest_filled_level_eV": -2.99, "dipole_D": -0.52, "spin_in_other_methods": {"PBE0": 6, "ωB97M-V": 6, "Hartree–Fock": 6, "MP2": 6, "CCSD(T)": 6}, "next_configuration_eV": 0.02, "starts_tried": 47}]}, "convergence_with_the_basis": [{"distance_Å": 0.35, "r²SCAN_eV": {"double_zeta": 3510.5, "triple_zeta": 3439.3, "quadruple_zeta": 3436.3}, "triple_over_quadruple_in_%": 0.1}, {"distance_Å": 0.7, "r²SCAN_eV": {"double_zeta": 334.5, "triple_zeta": 326.0, "quadruple_zeta": 325.2}, "triple_over_quadruple_in_%": 0.3}, {"distance_Å": 1.2, "r²SCAN_eV": {"double_zeta": 23.24, "triple_zeta": 22.73, "quadruple_zeta": 22.72}, "triple_over_quadruple_in_%": 0.1}, {"distance_Å": 1.5, "r²SCAN_eV": {"double_zeta": 3.06, "triple_zeta": 2.997, "quadruple_zeta": 2.999}, "triple_over_quadruple_in_%": -0.1}], "against_VASP": {"about": "How close VASP's PAW files can come. These are other runs than those above: r²SCAN without spin and with Fermi smearing of 0.3 eV, for the pair and its atoms, so that both codes treat spin and occupations alike. The values are free energies. VASP had its PBE-made files, a cubic box of 11 Å and the stated cutoff. Its error is against PySCF with all electrons, and includes those of its frozen cores, its overlapping spheres, its cutoff and its box, and that of PySCF's basis. The box's reached 3.5% in tests with Cs, at 3 eV. VASP's error is given as a percentage only where the all-electron repulsion is over 3 eV. A null is a run that didn't converge or finish, as VASP's may not where its spheres overlap far.", "values": [{"distance_Å": 0.9, "all_electrons_eV": 108.0, "VASP_eV": {"Fe and Ni at 400 eV": 48.49, "Fe_pv and Ni_pv at 400 eV": 121.8, "Fe_sv_GW and Ni_sv_GW at 900 eV": 152.9}, "error_in_%": {"Fe and Ni at 400 eV": -55.1, "Fe_pv and Ni_pv at 400 eV": 12.8, "Fe_sv_GW and Ni_sv_GW at 900 eV": 41.6}}, {"distance_Å": 1.0, "all_electrons_eV": 62.48, "VASP_eV": {"Fe and Ni at 400 eV": 27.84, "Fe_pv and Ni_pv at 400 eV": 64.18, "Fe_sv_GW and Ni_sv_GW at 900 eV": 80.16}, "error_in_%": {"Fe and Ni at 400 eV": -55.5, "Fe_pv and Ni_pv at 400 eV": 2.7, "Fe_sv_GW and Ni_sv_GW at 900 eV": 28.3}}, {"distance_Å": 1.1, "all_electrons_eV": 35.42, "VASP_eV": {"Fe and Ni at 400 eV": 16.48, "Fe_pv and Ni_pv at 400 eV": 35.52, "Fe_sv_GW and Ni_sv_GW at 900 eV": 42.42}, "error_in_%": {"Fe and Ni at 400 eV": -53.5, "Fe_pv and Ni_pv at 400 eV": 0.3, "Fe_sv_GW and Ni_sv_GW at 900 eV": 19.8}}, {"distance_Å": 1.2, "all_electrons_eV": 19.47, "VASP_eV": {"Fe and Ni at 400 eV": 9.909, "Fe_pv and Ni_pv at 400 eV": 20.58, "Fe_sv_GW and Ni_sv_GW at 900 eV": 22.15}, "error_in_%": {"Fe and Ni at 400 eV": -49.1, "Fe_pv and Ni_pv at 400 eV": 5.7, "Fe_sv_GW and Ni_sv_GW at 900 eV": 13.8}}, {"distance_Å": 1.3, "all_electrons_eV": 10.12, "VASP_eV": {"Fe and Ni at 400 eV": 5.735, "Fe_pv and Ni_pv at 400 eV": 11.91, "Fe_sv_GW and Ni_sv_GW at 900 eV": 11.09}, "error_in_%": {"Fe and Ni at 400 eV": -43.3, "Fe_pv and Ni_pv at 400 eV": 17.7, "Fe_sv_GW and Ni_sv_GW at 900 eV": 9.6}}, {"distance_Å": 1.4, "all_electrons_eV": 4.534, "VASP_eV": {"Fe and Ni at 400 eV": 2.806, "Fe_pv and Ni_pv at 400 eV": 6.215, "Fe_sv_GW and Ni_sv_GW at 900 eV": 4.917}, "error_in_%": {"Fe and Ni at 400 eV": -38.1, "Fe_pv and Ni_pv at 400 eV": 37.1, "Fe_sv_GW and Ni_sv_GW at 900 eV": 8.4}}, {"distance_Å": 1.5, "all_electrons_eV": 1.145, "VASP_eV": {"Fe and Ni at 400 eV": 0.621, "Fe_pv and Ni_pv at 400 eV": 2.268, "Fe_sv_GW and Ni_sv_GW at 900 eV": 1.323}}, {"distance_Å": 1.6, "all_electrons_eV": -0.914, "VASP_eV": {"Fe and Ni at 400 eV": -0.995, "Fe_pv and Ni_pv at 400 eV": -0.328, "Fe_sv_GW and Ni_sv_GW at 900 eV": -0.815}}, {"distance_Å": 1.8, "all_electrons_eV": -2.796, "VASP_eV": {"Fe and Ni at 400 eV": -2.739, "Fe_pv and Ni_pv at 400 eV": -2.674, "Fe_sv_GW and Ni_sv_GW at 900 eV": -2.755}}, {"distance_Å": 2.0, "all_electrons_eV": -3.192, "VASP_eV": {"Fe and Ni at 400 eV": -3.147, "Fe_pv and Ni_pv at 400 eV": -3.153, "Fe_sv_GW and Ni_sv_GW at 900 eV": -3.169}}, {"distance_Å": 2.2, "all_electrons_eV": null, "VASP_eV": {"Fe and Ni at 400 eV": -2.965, "Fe_pv and Ni_pv at 400 eV": -2.977, "Fe_sv_GW and Ni_sv_GW at 900 eV": -2.982}}]}, "notes_on_the_results": {"doubts": ["The free Ni atom was run several times, for different pairs, and ended in determinants within 0.001 eV of each other, which differ in how its open shell is filled. Their highest filled levels run from -5.02 to -4.99 eV, so that level is unsure by 0.6%.", "At 0.5, 1.5, 1.6, 1.8 Å a coupled-cluster amplitude is over 0.25, so one determinant describes the pair poorly, and MP2 and CCSD(T) are less sure there.", "At 1.1, 1.2, 1.3, 1.5 Å MP2 is over 1.5 eV and over 10% from CCSD(T), so its second order isn't enough there."]}, "run_times": ["a free atom's levels in PySCF, in r²SCAN and then Hartree–Fock, to choose its frozen core, 2 runs (1 atoms): 9 to 14 s each on 16 vCPUs (AMD EPYC).", "all-electron runs of a free atom in PySCF: a search of its configurations in r²SCAN, and then LDA, PBE0, ωB97M-V, Hartree–Fock, MP2 and CCSD(T), 2 runs (1 atoms): 110 to 123 s each on 16 vCPUs (AMD EPYC, Intel Xeon).", "all-electron runs of the pair at each distance in PySCF: a search of its configurations in r²SCAN, and then LDA, PBE0, ωB97M-V, Hartree–Fock, MP2 and CCSD(T) (2 atoms): 8,319 s on 32 vCPUs (AMD EPYC).", "a search of the pair's configurations, in all-electron Hartree–Fock in PySCF (2 atoms): 1,688 s on 16 vCPUs (AMD EPYC).", "all-electron runs of a free atom in PySCF, from each high-spin filling of its s and d orbitals: r²SCAN, LDA, PBE0, ωB97M-V, Hartree–Fock, MP2 and CCSD(T), 2 runs (1 atoms): 98 to 142 s each on 16 vCPUs (AMD EPYC).", "all-electron r²SCAN single points without spin in PySCF, of the pair and its atoms (2 atoms): 184 s on 16 vCPUs (AMD EPYC)."]}